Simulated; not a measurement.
{"material": "amorphous Y₀.₆Ga₀.₄O₁.₅ on monolayer MoTe₂", "family": "amorphous insulators on monolayer channels", "design": {"channel": "MoTe2", "host": "Y", "guest": "Ga", "share": 0.4, "nitrogen": 0}, "what": "one cell of amorphous Y₀.₆Ga₀.₄O₁.₅", "formula": "Ga17Y25O63", "method": "Quenched from the melt with the learned potential PET-MAD, which also gave the vibrations, and relaxed with its cell in r²SCAN (our DFT code). The gap with vibrations is from one snapshot, so its difference from the gap at rest is noisy. A gap is at Γ. It passes over one filled level for every 20 anions, and up to as many empty ones that are spread over fewer than ten atoms. The optical permittivity is from r²SCAN in VASP.", "check_against_measurements": {"summary": "This method failed its check, against 20 barriers for holes by photoemission on MoS₂ and WS₂ of one or more layers. A change of insulator was 1.31 eV off (root mean square), where 0.5 was allowed and predicting no change gives 1.28. The values were 1.0 eV off, and the worst, one each of TiO₂ and ZnO, 2.5 eV. Three changes of channel on silica were 0.95 eV off, against 0.57. Six conduction edges by internal photoemission were from 0.4 eV too low to 1.4 eV too high. These figures are from before hydrogen was tethered to the anions in the melt. The channel's gap, which the barrier for electrons subtracts, is unchecked, as are the density, the permittivity and the bonds.", "properties": {}}, "caveats": ["By our own rule, a cell is partly crystallised if its cations' strongest Bragg peak is over half a perfect crystal's. Glassy ones have 0.15 to 0.4 of it, and some lie between.", "The hybrid's gaps of these glasses can miss those of real films by about 2 eV either way. Silica's is 9.9 eV against a measured 8.9 (Afanas'ev and Stesmans, 2000)."], "quench_ps": 13.8, "partly_crystallised": false, "density_g_cm3": 4.949, "optical_permittivity_zz": 3.559, "gap_ev": {"r2scan": 3.648, "hse06": 4.687, "dielectric_dependent_pbe0": 5.713, "dielectric_dependent_pbe0_with_vibrations": 5.316}, "cations": {"Ga": {"anions_around": 4.235, "median_bond_angstrom": 1.862}, "Y": {"anions_around": 6.44, "median_bond_angstrom": 2.307}}, "largest_force_left_ev_angstrom": 0.025, "structure_from_learned_potential": {"lattice_angstrom": [[11.412, 0.0, 0.0], [0.0, 11.412, 0.0], [0.0, 0.0, 11.412]], "sites_fractional": [["O", 0.4657, 0.391, 0.5539], ["Ga", 0.2471, 0.1959, 0.1527], ["Y", 0.006, 0.5955, 0.2153], ["Y", 0.673, 0.4686, 0.2107], ["Ga", 0.6751, 0.4272, 0.762], ["Ga", 0.9124, 0.431, 0.4476], ["O", 0.1578, 0.1071, 0.2581], ["O", 0.5163, 0.3971, 0.8111], ["O", 0.7341, 0.107, 0.3333], ["O", 0.9681, 0.8991, 0.6462], ["O", 0.7766, 0.5245, 0.8418], ["O", 0.0465, 0.4786, 0.3742], ["Y", 0.0173, 0.9052, 0.2665], ["Y", 0.8724, 0.167, 0.1923], ["O", 0.4964, 0.6552, 0.4931], ["Y", 0.7855, 0.8894, 0.6864], ["Ga", 0.3857, 0.0597, 0.9817], ["Y", 0.4232, 0.323, 0.378], ["Ga", 0.2239, 0.7312, 0.2961], ["Ga", 0.2923, 0.4763, 0.1532], ["O", 0.1255, 0.1913, 0.5265], ["O", 0.2383, 0.1278, 0.0085], ["O", 0.1229, 0.056, 0.7633], ["O", 0.385, 0.994, 0.8325], ["O", 0.6199, 0.5611, 0.6697], ["Ga", 0.5575, 0.0048, 0.4743], ["Y", 0.909, 0.619, 0.7343], ["O", 0.9553, 0.0182, 0.408], ["O", 0.2123, 0.3452, 0.2012], ["Y", 0.6565, 0.6813, 0.8881], ["O", 0.9531, 0.0151, 0.116], ["O", 0.3258, 0.4665, 0.994], ["Y", 0.6357, 0.8341, 0.2105], ["O", 0.4998, 0.1617, 0.021], ["O", 0.5428, 0.1654, 0.495], ["Y", 0.8554, 0.3956, 0.9871], ["O", 0.3335, 0.1757, 0.6669], ["Y", 0.5129, 0.2446, 0.6779], ["Y", 0.3601, 0.7489, 0.0423], ["O", 0.1803, 0.3968, 0.6959], ["O", 0.602, 0.097, 0.7679], ["O", 0.835, 0.0505, 0.8626], ["O", 0.7286, 0.2596, 0.1086], ["Y", 0.9976, 0.0758, 0.5973], ["Y", 0.3314, 0.9726, 0.255], ["O", 0.2492, 0.886, 0.6635], ["O", 0.0639, 0.7292, 0.3377], ["O", 0.9693, 0.754, 0.1071], ["O", 0.8561, 0.4918, 0.1548], ["Y", 0.72, 0.2557, 0.4586], ["Y", 0.3487, 0.7856, 0.5438], ["O", 0.6909, 0.9115, 0.5003], ["O", 0.4234, 0.4824, 0.2555], ["O", 0.8062, 0.1025, 0.6031], ["Y", 0.582, 0.1431, 0.2068], ["Ga", 0.5208, 0.9574, 0.7467], ["O", 0.019, 0.4748, 0.8596], ["Ga", 0.7992, 0.189, 0.7395], ["Y", 0.1628, 0.541, 0.5292], ["O", 0.3265, 0.5989, 0.6619], ["O", 0.042, 0.9098, 0.9334], ["O", 0.9633, 0.2281, 0.749], ["Y", 0.6907, 0.6392, 0.4915], ["O", 0.702, 0.3125, 0.6462], ["O", 0.6157, 0.4926, 0.0318], ["O", 0.6159, 0.8381, 0.7809], ["O", 0.4124, 0.9304, 0.0757], ["O", 0.8473, 0.7695, 0.8402], ["O", 0.6902, 0.7699, 0.0464], ["O", 0.8147, 0.7125, 0.6018], ["Ga", 0.2349, 0.2801, 0.5983], ["Y", 0.0962, 0.8414, 0.7625], ["Ga", 0.4686, 0.5381, 0.6179], ["Y", 0.2155, 0.5553, 0.8265], ["O", 0.6015, 0.3148, 0.3109], ["O", 0.8128, 0.857, 0.283], ["O", 0.4064, 0.7441, 0.2304], ["O", 0.9694, 0.2523, 0.0441], ["O", 0.9612, 0.4587, 0.6025], ["O", 0.4666, 0.9392, 0.5922], ["O", 0.1986, 0.7237, 0.9272], ["O", 0.7477, 0.2911, 0.8591], ["O", 0.521, 0.9723, 0.3176], ["Ga", 0.2734, 0.0348, 0.719], ["Ga", 0.021, 0.3739, 0.7329], ["Ga", 0.4541, 0.6267, 0.3322], ["Y", 0.6757, 0.137, 0.9535], ["O", 0.3858, 0.1718, 0.2462], ["O", 0.2656, 0.8668, 0.3924], ["O", 0.7609, 0.4703, 0.4247], ["O", 0.1001, 0.6512, 0.6963], ["O", 0.698, 0.0114, 0.1018], ["O", 0.9095, 0.2793, 0.3787], ["Ga", 0.1021, 0.8013, 0.0332], ["Ga", 0.8013, 0.9716, 0.3974], ["O", 0.4622, 0.646, 0.9169], ["O", 0.6206, 0.6442, 0.296], ["Ga", 0.4818, 0.482, 0.9476], ["Y", 0.1058, 0.2716, 0.3571], ["Y", 0.0318, 0.1052, 0.9343], ["Y", 0.8439, 0.8869, 0.0073], ["O", 0.2869, 0.6324, 0.413], ["O", 0.2019, 0.6096, 0.1667], ["O", 0.248, 0.3691, 0.4612], ["O", 0.1954, 0.8497, 0.1592]]}, "structure_after_r2scan": {"lattice_angstrom": [[11.933, 0.221, -0.261], [0.221, 11.184, -0.136], [-0.261, -0.136, 11.114]], "sites_fractional": [["O", 0.4594, 0.3928, 0.5562], ["Ga", 0.2555, 0.1948, 0.1545], ["Y", 0.9259, 0.6589, 0.2536], ["Y", 0.6765, 0.4497, 0.211], ["Ga", 0.6772, 0.4247, 0.775], ["Ga", 0.9042, 0.429, 0.4534], ["O", 0.1648, 0.1209, 0.2601], ["O", 0.5273, 0.3872, 0.8205], ["O", 0.7373, 0.0926, 0.3394], ["O", 0.9646, 0.9022, 0.6551], ["O", 0.7809, 0.5282, 0.8465], ["O", 0.0246, 0.4979, 0.3876], ["Y", 0.0761, 0.9501, 0.2875], ["Y", 0.8608, 0.1544, 0.1975], ["O", 0.4884, 0.6529, 0.4973], ["Y", 0.7884, 0.8972, 0.6949], ["Ga", 0.3924, 0.0576, 0.9778], ["Y", 0.4229, 0.3191, 0.3777], ["Ga", 0.2142, 0.7288, 0.2835], ["Ga", 0.295, 0.4771, 0.1442], ["O", 0.1052, 0.1997, 0.5098], ["O", 0.2479, 0.1219, 0.0069], ["O", 0.1295, 0.059, 0.766], ["O", 0.3912, 0.9995, 0.8202], ["O", 0.6085, 0.5621, 0.6852], ["Ga", 0.5683, 0.9993, 0.4731], ["Y", 0.9095, 0.6205, 0.7428], ["O", 0.9482, 0.0027, 0.41], ["O", 0.2135, 0.3512, 0.186], ["Y", 0.6562, 0.6842, 0.8849], ["O", 0.9665, 0.0042, 0.1331], ["O", 0.3333, 0.4748, 0.9826], ["Y", 0.6242, 0.8026, 0.2126], ["O", 0.5078, 0.1518, 0.0207], ["O", 0.5474, 0.1623, 0.4932], ["Y", 0.8807, 0.4094, 0.995], ["O", 0.3288, 0.1766, 0.6505], ["Y", 0.5086, 0.2421, 0.6761], ["Y", 0.3536, 0.7388, 0.0347], ["O", 0.1678, 0.3943, 0.6855], ["O", 0.6026, 0.0934, 0.7654], ["O", 0.8344, 0.0548, 0.8621], ["O", 0.7207, 0.2664, 0.1221], ["Y", 0.9955, 0.0788, 0.5967], ["Y", 0.3561, 0.9589, 0.246], ["O", 0.2446, 0.891, 0.6508], ["O", 0.0694, 0.7512, 0.3316], ["O", 0.9717, 0.7319, 0.0873], ["O", 0.8475, 0.5021, 0.1643], ["Y", 0.7204, 0.2507, 0.466], ["Y", 0.3476, 0.7927, 0.5338], ["O", 0.6984, 0.908, 0.504], ["O", 0.4186, 0.4768, 0.2557], ["O", 0.8143, 0.1107, 0.6033], ["Y", 0.5878, 0.1369, 0.2094], ["Ga", 0.5221, 0.9569, 0.7394], ["O", 0.0258, 0.4741, 0.8665], ["Ga", 0.8092, 0.1935, 0.7486], ["Y", 0.1655, 0.5521, 0.5213], ["O", 0.3196, 0.5963, 0.6634], ["O", 0.0376, 0.9056, 0.9299], ["O", 0.9673, 0.225, 0.7645], ["Y", 0.679, 0.6313, 0.5078], ["O", 0.6923, 0.3069, 0.6551], ["O", 0.6088, 0.508, 0.0392], ["O", 0.6196, 0.8365, 0.7686], ["O", 0.4167, 0.9197, 0.0639], ["O", 0.8364, 0.773, 0.8446], ["O", 0.6995, 0.7746, 0.0493], ["O", 0.8132, 0.706, 0.6026], ["Ga", 0.2223, 0.2763, 0.5812], ["Y", 0.1061, 0.8415, 0.757], ["Ga", 0.4619, 0.5421, 0.6257], ["Y", 0.209, 0.5474, 0.8227], ["O", 0.5946, 0.3086, 0.317], ["O", 0.8003, 0.8092, 0.2962], ["O", 0.4253, 0.7517, 0.2295], ["O", 0.9682, 0.2476, 0.0634], ["O", 0.9306, 0.4452, 0.6183], ["O", 0.4692, 0.9365, 0.5778], ["O", 0.1952, 0.7236, 0.9167], ["O", 0.7627, 0.2986, 0.8732], ["O", 0.5358, 0.9638, 0.3098], ["Ga", 0.2713, 0.0412, 0.7148], ["Ga", 0.0214, 0.3697, 0.7335], ["Ga", 0.4537, 0.6225, 0.33], ["Y", 0.6771, 0.1486, 0.9528], ["O", 0.3915, 0.1618, 0.2438], ["O", 0.2606, 0.8791, 0.3793], ["O", 0.755, 0.4641, 0.4299], ["O", 0.0928, 0.6474, 0.688], ["O", 0.7249, 0.0268, 0.0989], ["O", 0.9057, 0.2789, 0.3706], ["Ga", 0.0988, 0.7913, 0.0335], ["Ga", 0.8055, 0.9472, 0.394], ["O", 0.4661, 0.6548, 0.9074], ["O", 0.6144, 0.6296, 0.3062], ["Ga", 0.4839, 0.4909, 0.9448], ["Y", 0.0938, 0.2964, 0.3349], ["Y", 0.0328, 0.1017, 0.9401], ["Y", 0.8486, 0.8849, 0.0146], ["O", 0.2839, 0.6384, 0.4067], ["O", 0.2295, 0.6257, 0.1488], ["O", 0.2418, 0.3699, 0.4479], ["O", 0.2003, 0.8546, 0.1493]]}, "run_times": ["r²SCAN and HSE06 on the channel in our DFT code, 2 runs (3 to 12 atoms): 17 to 235 s each on 16 vCPUs (AMD EPYC, Intel Xeon).", "melt, quench and vibrations of the glass with PET-MAD, 6 runs (105 atoms): 2,072 to 2,583 s each on 4 vCPUs (AMD EPYC).", "r²SCAN relaxation of the glass in our DFT code, 6 runs (105 atoms): 153 to 570 s each on 16 vCPUs (AMD EPYC, Intel Xeon).", "levels of the glass in our DFT code, once with HSE06 and twice with dielectric-dependent PBE0, 6 runs (105 atoms): 259 to 563 s each on 16 vCPUs (AMD EPYC, Intel Xeon).", "melt and quench of the film with PET-MAD, 16 runs (157 atoms): 2,466 to 3,402 s each on 4 vCPUs (AMD EPYC).", "relaxation of the sheet on the film with PET-MAD and D3, 16 runs (193 atoms): 459 to 888 s each on 4 vCPUs (AMD EPYC, Intel Xeon).", "r²SCAN+rVV10 relaxation of the stack in our DFT code, 15 runs (193 atoms): 101 to 223 s each on 16 vCPUs (AMD EPYC, Intel Xeon).", "r²SCAN+rVV10 relaxation of the stack in our DFT code, with no result as it stopped with an error, 2 runs: 400 to 484 s each on 16 vCPUs (AMD EPYC)."]}